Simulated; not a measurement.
{"formula": "Cs2PbMgBr6", "space_group": "Fm-3m", "property": "relaxed structure and formation energy", "method": {"name": "r²SCAN+rVV10", "program": "dft"}, "notes": ["A learned potential took the relaxation's first steps, and DFT finished it. No distortion of lower symmetry was looked for, except any that an order of spins or orbitals brings, so the crystal may be unstable against one.", "The values with spin–orbit coupling rest on a further run, with no atom moved. All the others leave it out. In our tests on four compounds of Pb, formation energies lay 0.12 eV per atom below measured enthalpies on average without the coupling, and 0.03 below with it.", "The hull is built from a list of measured and predicted phases of these elements, in the same method. Most of those were relaxed by a learned potential and then loosely by DFT, which in a few left the potential's cell as it was.", "Without spin–orbit coupling, which lowers free atoms of Tl, Pb, Bi and Po, the cohesive energy is too high.", "The formation energy is relative to bcc Cs, fcc Pb, hcp Mg and solid Br₂.", "Our list of phases has no other structure of this formula, so none was compared.", "Without spin–orbit coupling, the gap in r²SCAN+rVV10 of a halide of Tl or Pb is typically about 10% too narrow.", "With spin–orbit coupling a gap in r²SCAN+rVV10 is usually too narrow, so it needn't be nearer the real one than the gap without."], "values": {"formation_energy_eV_per_atom": -1.673, "energy_above_hull_meV_per_atom": 27, "cohesive_energy_eV_per_atom": 3.21, "band_gap_eV": 3.5, "gap_is_direct": false, "least_direct_gap_eV": 3.85, "density_g_per_cm3": 4.61, "volume_Å3_per_atom": 35.21, "magnetic_order": "none", "formation_energy_with_spin_orbit_eV_per_atom": -1.642, "band_gap_with_spin_orbit_eV": 3.11, "least_direct_gap_with_spin_orbit_eV": 3.37, "dimensions_of_bonding": 3, "is_polar": false, "nearest_neighbours_Å": {"Mg–Br": 2.65, "Pb–Br": 2.95, "Cs–Br": 3.97}, "neighbours": {"Cs": "12 Br at 3.97 Å [CsBr₁₂ cuboctahedron]", "Pb": "6 Br at 2.95 Å [PbBr₆ octahedron]", "Mg": "6 Br at 2.65 Å [MgBr₆ octahedron]", "Br": "1 Mg at 2.65 Å, 1 Pb at 2.95 Å and 4 Cs at 3.97 Å"}, "lowest_mixture_of_other_formulas": [{"formula": "CsMgBr3", "space_group": "P6_3/mmc", "share_of_atoms": 0.5, "formation_energy_eV_per_atom": -1.908, "structure_is_from": "the Materials Project"}, {"formula": "CsPbBr3", "space_group": "Pnma", "share_of_atoms": 0.5, "formation_energy_eV_per_atom": -1.491, "structure_is_from": "the Materials Project"}], "energy_above_that_mixture_meV_per_atom": 27}, "structure": {"cell": {"a": 11.209}, "sites": [["Cs", "8c", 0.25, 0.25, 0.25], ["Pb", "4a", 0, 0, 0], ["Mg", "4b", 0.5, 0.5, 0.5], ["Br", "24e", 0.2634, 0, 0]], "relaxed_in": "r²SCAN+rVV10", "before_relaxation": {"source": "a calculated one from the Alexandria database", "space_group": "Fm-3m", "cell": {"a": 11.412}, "sites": [["Cs", "8c", 0.25, 0.25, 0.25], ["Pb", "4a", 0, 0, 0], ["Mg", "4b", 0.5, 0.5, 0.5], ["Br", "24e", 0.2631, 0, 0]]}}, "notes_on_the_results": {"notes": ["Through its 6 Br, Pb shares corners with 6 Mg. Through its 6 Br, Mg shares corners with 6 Pb. That count leaves out Cs.", "No moments survive from a start with parallel spins.", "The band gap is indirect, from W to L. The least direct gap lies at L."], "on_the_method": {"known_error": "On compounds with a large volume per atom in our tests, it missed measured formation enthalpies by 0.06 eV per atom and volumes by 1.7% on average. Its competing phases and elements may have used any of our builds. Put on one zero, their energies agreed within 0.13 meV per atom in nine of ten, but about one magnetic run in fifty ended in another state."}}, "run_times": {"relaxation_and_ground_state": ["The learned potential PET-MAD, first guess at the structure, which DFT may not use (10 atoms): 8 s on 4 vCPUs (Intel Xeon).", "r²SCAN+rVV10 single point, 2 runs (10 atoms): 6 s (16 k-points) and 9 s (3×3×3 k-mesh, spin-polarised) on 4 vCPUs (Intel Xeon).", "r²SCAN+rVV10 relaxation (10 atoms, 3×3×3 k-mesh, 5 steps): 11 s on 4 vCPUs (Intel Xeon).", "r²SCAN+rVV10 relaxation (10 atoms, 5×5×5 k-mesh, 2 steps): 5 s on 16 vCPUs (Intel Xeon).", "r²SCAN+rVV10 single point with band energies, 2 runs (10 atoms, 3×3×3 k-mesh): 8 s (bands at 13 k-points) and 12 s (bands at 22 k-points) on 4 vCPUs (Intel Xeon).", "r²SCAN+rVV10+SOC single point with band energies, 2 runs (10 atoms, 16 k-points): 4 s (bands at 8 k-points) and 9 s (with a search for the band edges over many further k-points) on 16 vCPUs.", "Together these used 8.4 vCPU-minutes."]}}